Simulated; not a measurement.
{"formula": "Cs3SrMn2F9", "space_group": "P-3m1", "property": "relaxed structure and formation energy", "method": {"name": "r²SCAN+U (U = 1.7 eV on Mn)", "program": "dft", "known_error": "On oxides and halides with a U in our tests, it missed measured formation enthalpies by 0.03 eV per atom and volumes by 1% on average. Its competing phases and elements may have used any of our builds. Put on one zero, their energies agreed within 0.13 meV per atom in nine of ten, but about one magnetic run in fifty ended in another state."}, "notes": ["A learned potential took the relaxation's first steps, and DFT finished it. No distortion of lower symmetry was looked for, except any that an order of spins or orbitals brings, so the crystal may be unstable against one.", "The hull is built from a list of measured and predicted phases of these elements, in the same method. Most of those were relaxed by a learned potential and then loosely by DFT, which in a few left the potential's cell as it was.", "The energies of the metals with a U, and of O₂, F₂ and Cl₂, each have a shift that is fitted to measured formation enthalpies.", "In our tests on fluorides of Cr and Co, the method favoured the metal's higher valence by about 0.2 eV per metal atom, which bears on the energy above the hull.", "A label such as Cs1 counts that element's sites, in the structure's order.", "The formation energy is relative to bcc Cs, fcc Sr (ferromagnetic in r²SCAN, unlike the real metal; the moments lower that metal by about 8 meV per Sr atom), Mn's fitted energy and F₂'s fitted energy.", "Our list of phases has no other structure of this formula, so none was compared.", "In our tests on five chlorides and bromides, the gap in r²SCAN with a U was up to 1.5 eV too narrow. We have tested no fluoride, whose gap may be several eV too narrow.", "r²SCAN+U can choose the wrong magnetic order, or give one to a crystal that really has none."], "caution": "Some of these results are doubtful; see the notes after them.", "structure": {"cell": {"a": 6.304, "c": 7.748}, "sites": [["Cs", "1a", 0, 0, 0], ["Cs", "2d", "1/3", "2/3", 0.3277], ["Sr", "1b", 0, 0, 0.5], ["Mn", "2d", "1/3", "2/3", 0.845], ["F", "3e", 0.5, 0, 0], ["F", "6i", 0.1769, 0.8231, 0.6823]], "relaxed_in": "r²SCAN+U (U = 1.7 eV on Mn)", "before_relaxation": {"source": "a calculated one from the Alexandria database", "space_group": "P-3m1", "cell": {"a": 6.393, "c": 7.86}, "sites": [["Cs", "1a", 0, 0, 0], ["Cs", "2d", "1/3", "2/3", 0.3263], ["Sr", "1b", 0, 0, 0.5], ["Mn", "2d", "1/3", "2/3", 0.8438], ["F", "3e", 0.5, 0, 0], ["F", "6i", 0.1763, 0.8237, 0.6819]]}}, "values": {"formation_energy_eV_per_atom": -3.249, "energy_above_hull_meV_per_atom": 11, "band_gap_eV": 4.88, "gap_is_direct": false, "least_direct_gap_eV": 4.89, "density_g_per_cm3": 4.78, "volume_Å3_per_atom": 17.78, "magnetic_order": "antiferromagnetic", "kind_of_order_is_decided_in_this_method": true, "net_moment_μB_per_formula_unit": 0.0, "dimensions_of_bonding": 3, "is_polar": false, "nearest_neighbours_Å": {"Mn–F": 2.12, "Sr–F": 2.39, "Cs–F": 3.12}, "neighbours": {"Cs1": "12 F (6 at 3.13 and 6 at 3.15 Å) [CsF₁₂ cuboctahedron]", "Cs2": "12 F (3 at 3.12, 6 at 3.15 and 3 at 3.24 Å) [CsF₁₂ cuboctahedron]", "Sr": "6 F at 2.39 Å [SrF₆ octahedron]", "Mn": "6 F (3 at 2.12 and 3 at 2.18 Å) [MnF₆ octahedron]", "F1": "2 Mn at 2.18 Å (180° apart) and 4 Cs (2 at 3.12 and 2 at 3.15 Å)", "F2": "1 Mn at 2.12 Å, 1 Sr at 2.39 Å and 4 Cs (1 at 3.13, 2 at 3.15 and 1 at 3.24 Å)"}, "shortest_distances_of_other_pairs_Å": {"Cs–Mn": 3.74, "Cs–Sr": 3.87}, "lowest_mixture_of_other_formulas": [{"formula": "Cs2MnF4", "space_group": "I4/mmm", "share_of_atoms": 0.467, "formation_energy_eV_per_atom": -3.004, "structure_is_from": "the Materials Project"}, {"formula": "CsMnF3", "space_group": "P6_3/mmc", "share_of_atoms": 0.333, "formation_energy_eV_per_atom": -3.022, "structure_is_from": "the Materials Project"}, {"formula": "SrF2", "space_group": "Fm-3m", "share_of_atoms": 0.2, "formation_energy_eV_per_atom": -4.254, "structure_is_from": "the Materials Project"}], "energy_above_that_mixture_meV_per_atom": 11}, "notes_on_the_results": {"notes": ["Through its 6 F, Sr shares corners with 6 Mn. Through its 6 F, Mn shares corners with 3 Sr and 3 Mn (Mn–F–Mn 180°). That count leaves out Cs.", "In rougher runs, whose k-points may differ, another magnetic order lies only 3.0 meV per Mn above the one that is given, and has a gap in r²SCAN+U that is about 0.3 eV narrower.", "Occupations of the d shells' natural orbitals, out of 1 for each spin, with U = 1.7 eV on Mn: Mn, majority 1.00 × 3, 0.99 × 2 and minority 0.07 × 2, 0.02 × 3.", "The band gap is indirect, from A to Γ. The least direct gap lies at Γ."]}, "run_times": {"relaxation_and_ground_state": ["The learned potential PET-OMat, first guess at the structure, which DFT may not use (15 atoms): 10 s on 4 vCPUs (AMD EPYC).", "r²SCAN+U single point, 8 runs (spin-polarised): from 14 s (15 atoms, 36 k-points) to 36 s (15 atoms, 144 k-points) on 4 vCPUs (Intel Xeon), summing to 3.1 min.", "r²SCAN+U single point, 4 runs (30 atoms, spin-polarised, light settings): from 11 s (18 k-points) to 14 s (24 k-points) on 16 vCPUs (Intel Xeon), summing to 52 s.", "r²SCAN+U relaxation (15 atoms, 36 k-points, spin-polarised, 5 steps): 10 s on 16 vCPUs (Intel Xeon).", "r²SCAN+U single point with band energies, 2 runs (15 atoms, 144 k-points, spin-polarised): 22 s (bands at 31 k-points) and 39 s (bands at 51 k-points) on 16 vCPUs.", "Together these used 46 vCPU-minutes."]}}